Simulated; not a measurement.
{"material": "amorphous SiO₂/largely crystalline HfO₂ with an oxide layer of 50% La and 50% Sc", "family": "dipole layers between amorphous silica and largely crystalline hafnia", "design": {"dopant": "La", "codopant": "Sc", "share": 50}, "added_cations_1e14_per_cm2": {"La": 3.63, "Sc": 3.63}, "method": "Learned potentials made this structure. NEP89 quenched the two films, and PET-MAD relaxed them, and then, with every mass set to 25 u, melted the middle of the stack at 5000 K, held it at 3200 K for 4.5 ps, cooled it to 1400 K in 9 ps and then to 100 K, and relaxed it. r²SCAN at 500 eV (PAW, Γ point, dipole correction) then relaxed it for up to 12 steps, towards 0.12 eV/Å. Atoms tagged 0 stayed where the potentials put them, and those tagged 2 moved as one body. The undoped stacks' and crystalline oxides' values were calculated beforehand in the DFT code, with the same PAW files. A threshold shift is the vacuum step of a blank, which is the same stack with a layer of HfO₂, less this stack's.", "check_against_measurements": "This method missed its check: for six elements, differences between mean shifts were 0.32 V off, where 0.25 was allowed and predicting no change gives 0.44. That supports a large change's direction, and not its size. The other quantities are unchecked. Measured with Sc alone, in other stacks: −0.05 V for a whole film of its oxide, with fixed charge taken out (Adachi et al., ECS Transactions 11(4), 157, 2007).", "limits": "There is no silicon channel, gate metal or fixed charge, and the layer was put at the interface by hand. The potentials have no explicit long-range electrostatics. PET-MAD's energies favour large dipoles more than r²SCAN's do, so it probably exaggerates differences between layers. The slab's free faces can set its gap. The melt's height is fixed by an assumed volume for each oxide, which the added thickness mostly repeats.", "note": "This is one small glass. Its step scatters from glass to glass by 0.6 to 1.2 V, depending on the layer, so only the mean of many is a prediction. A state's shares are as the DFT code divides it among the atoms, and another division would give other shares.", "zero_of_the_shifts": "The blank only adds HfO₂ to HfO₂, which should shift nothing, yet its vacuum step lies 0.26 ± 0.05 V from that of the stack with no layer, for an unknown cause. So the zero of these shifts is unsure by about that much, and those from the blank were mostly more negative than the measured ones.", "threshold_shift_of_all_cells_V": {"mean": -0.437, "standard_error": 0.065, "cells": 128, "mean_from_the_stack_with_no_layer": -0.172}, "r2SCAN": {"vacuum_step_hafnia_less_silica_eV": -1.041, "slab_gap_eV": 4.413, "highest_filled_state_shares": {"O": 0.94, "Si": 0.0, "Hf": 0.05, "Sc": 0.0, "La": 0.0}, "lowest_empty_state_shares": {"O": 0.4, "Si": 0.0, "Hf": 0.59, "Sc": 0.0, "La": 0.01}, "threshold_shift_V": -0.883, "largest_force_left_eV_per_angstrom": 0.117, "dopants": {"La": {"effective_coordination_number": 5.12, "oxygen_bond_angstrom": 2.404, "share_of_its_oxygens_on_Si": 0.5, "share_of_its_oxygens_on_Hf": 0.55}, "Sc": {"effective_coordination_number": 4.29, "oxygen_bond_angstrom": 2.076, "share_of_its_oxygens_on_Si": 0.53, "share_of_its_oxygens_on_Hf": 0.47}}, "Si_O_Si_bridges": 41, "oxygens_on_one_Si": 14, "O_O_bonds": 0}, "structure_from_the_learned_potentials": {"cell_angstrom": [10.5, 10.5, 29.0], "elements": "O O O O O Si O Si O O O O Si O Si O Si O Si O O O O Si O Si Si Si O Si O O O Si O Si Si O Si Si O O Si O O Si O Si O O O O O O O Si Si O O O O Si O O O O O O Si O O Si O O O O Hf O Hf Hf Hf Hf O O O O O O O Hf O O O O O O Hf O Hf Hf O O O O O O Hf O O O O Hf O Hf O O O Hf O Hf O O O O Hf O O O O O Hf Hf Hf O O Hf Hf O O Hf O Hf Hf Hf O O Sc O Sc La La O La Sc O La O O O O Sc O O O", "tags": "11101000101010011001111111101001000111111101001000110011101000000100001011211122222121222121112122121111212211212121222222112212221211111211211211111111111111111111", "positions_angstrom": [[3.855, 1.928, 10.141], [2.414, 7.643, 9.7], [4.654, 3.313, 12.268], [7.817, 4.798, 7.925], [5.665, 6.058, 11.668], [1.522, 1.25, 6.174], [5.402, 3.393, 7.668], [4.64, 0.647, 6.305], [4.8, 8.415, 14.062], [2.52, 8.545, 5.354], [4.113, 4.451, 9.752], [1.077, 5.396, 6.655], [4.665, 0.718, 9.439], [9.558, 6.74, 7.886], [8.636, 4.002, 6.769], [9.052, 1.075, 8.826], [8.115, 0.41, 14.608], [3.071, 0.876, 6.06], [10.462, 2.067, 8.527], [9.268, 0.489, 15.716], [8.217, 10.063, 10.826], [7.528, 6.657, 9.723], [0.051, 1.129, 12.373], [9.799, 5.24, 11.58], [2.734, 6.379, 13.498], [7.568, 9.518, 12.193], [2.674, 0.964, 14.985], [1.106, 8.886, 6.071], [0.312, 6.278, 12.274], [4.436, 5.568, 5.673], [0.708, 10.421, 5.611], [0.369, 2.49, 10.019], [4.964, 9.688, 5.671], [10.241, 6.297, 6.467], [1.336, 2.779, 5.568], [5.309, 9.944, 14.04], [10.046, 2.286, 11.433], [8.605, 9.82, 13.429], [3.698, 3.362, 10.937], [7.929, 0.939, 10.009], [7.857, 1.837, 13.946], [9.697, 5.206, 9.954], [2.011, 4.146, 6.201], [6.619, 10.206, 15.098], [1.316, 8.785, 7.698], [4.153, 4.334, 8.153], [5.456, 2.561, 16.46], [5.995, 3.208, 6.144], [0.04, 7.7, 5.688], [4.352, 5.691, 7.294], [9.989, 3.735, 12.215], [8.22, 5.533, 11.977], [7.597, 3.036, 6.038], [9.241, 5.176, 5.799], [3.59, 9.938, 9.565], [1.058, 6.428, 13.791], [7.106, 6.569, 11.305], [9.753, 3.099, 7.51], [6.092, 10.142, 12.585], [5.626, 4.54, 5.279], [3.855, 8.33, 7.593], [4.02, 8.399, 5.963], [4.667, 7.1, 5.227], [5.421, 1.825, 5.54], [1.115, 1.322, 7.719], [4.109, 0.471, 14.286], [2.792, 3.655, 7.554], [5.012, 0.698, 7.889], [2.661, 8.774, 8.615], [3.067, 4.83, 5.159], [2.353, 3.842, 11.669], [8.626, 5.834, 8.854], [2.893, 1.102, 16.567], [6.961, 5.185, 17.907], [2.225, 1.983, 23.84], [2.07, 9.128, 12.225], [4.086, 9.756, 19.49], [6.681, 8.164, 18.789], [7.475, 8.381, 23.413], [2.223, 5.794, 22.318], [0.474, 8.382, 23.416], [0.475, 3.13, 23.415], [7.475, 6.908, 22.025], [0.713, 5.284, 17.905], [0.474, 9.632, 21.831], [5.717, 7.172, 16.476], [0.475, 1.659, 22.025], [5.726, 7.236, 23.839], [0.475, 4.382, 21.832], [5.447, 6.598, 18.497], [9.222, 9.675, 23.786], [3.826, 7.798, 19.1], [8.131, 2.853, 16.803], [9.18, 5.482, 20.219], [9.224, 1.983, 23.839], [7.528, 0.238, 18.027], [3.975, 8.381, 23.416], [7.474, 1.658, 22.025], [6.595, 4.142, 16.205], [5.724, 5.794, 22.317], [5.795, 0.068, 20.21], [1.705, 2.876, 19.469], [6.26, 2.784, 19.305], [8.745, 8.471, 16.577], [2.224, 7.234, 23.841], [9.275, 0.397, 20.096], [5.723, 0.545, 22.315], [9.224, 7.234, 23.84], [2.081, 5.602, 20.138], [0.993, 8.19, 18.169], [3.972, 4.38, 21.834], [0.265, 9.338, 19.688], [7.474, 9.632, 21.829], [4.241, 6.758, 15.146], [3.972, 9.631, 21.832], [1.449, 10.388, 14.837], [2.222, 9.676, 23.789], [2.224, 0.546, 22.316], [0.475, 6.909, 22.026], [9.224, 0.546, 22.314], [5.724, 1.985, 23.84], [5.724, 4.426, 23.791], [5.816, 5.524, 20.198], [0.357, 2.396, 17.133], [7.474, 3.13, 23.416], [3.974, 1.658, 22.026], [2.723, 7.047, 16.267], [3.974, 6.907, 22.029], [7.472, 4.381, 21.832], [2.221, 4.425, 23.792], [5.701, 1.339, 17.949], [9.225, 5.795, 22.316], [7.669, 9.562, 19.804], [9.165, 8.294, 19.942], [9.199, 3.076, 19.338], [9.165, 1.584, 17.966], [1.835, 1.357, 18.186], [9.224, 4.424, 23.789], [2.144, 10.417, 19.896], [2.206, 6.552, 18.147], [5.725, 9.676, 23.788], [0.36, 4.429, 19.621], [7.562, 4.313, 19.682], [3.974, 3.13, 23.416], [2.263, 2.411, 14.372], [0.197, 0.051, 18.001], [0.035, 8.979, 16.322], [6.278, 0.906, 9.933], [2.989, 4.061, 13.578], [6.841, 3.618, 12.786], [9.992, 3.155, 15.09], [5.016, 9.928, 17.669], [3.936, 3.701, 19.655], [6.867, 8.865, 16.857], [4.838, 4.857, 14.818], [3.558, 7.706, 11.569], [3.956, 5.323, 17.985], [3.888, 1.418, 18.895], [7.804, 4.442, 14.685], [0.479, 7.813, 14.428], [0.609, 9.753, 13.155], [0.933, 4.957, 14.473], [8.39, 2.173, 11.025], [7.438, 7.952, 12.043]]}, "structure_after_r2SCAN": {"cell_angstrom": [10.5, 10.5, 29.0], "elements": "O O O O O Si O Si O O O O Si O Si O Si O Si O O O O Si O Si Si Si O Si O O O Si O Si Si O Si Si O O Si O O Si O Si O O O O O O O Si Si O O O O Si O O O O O O Si O O Si O O O O Hf O Hf Hf Hf Hf O O O O O O O Hf O O O O O O Hf O Hf Hf O O O O O O Hf O O O O Hf O Hf O O O Hf O Hf O O O O Hf O O O O O Hf Hf Hf O O Hf Hf O O Hf O Hf Hf Hf O O Sc O Sc La La O La Sc O La O O O O Sc O O O", "tags": "11101000101010011001111111101001000111111101001000110011101000000100001011211122222121222121112122121111212211212121222222112212221211111211211211111111111111111111", "positions_angstrom": [[3.829, 1.918, 10.1], [2.43, 7.627, 9.683], [4.652, 3.258, 12.222], [7.817, 4.798, 7.925], [5.71, 5.967, 11.669], [1.522, 1.25, 6.174], [5.402, 3.393, 7.668], [4.64, 0.647, 6.305], [4.858, 8.379, 14.014], [2.52, 8.545, 5.354], [4.111, 4.445, 9.749], [1.077, 5.396, 6.655], [4.662, 0.712, 9.435], [9.558, 6.74, 7.886], [8.636, 4.002, 6.769], [9.052, 1.076, 8.808], [8.127, 0.394, 14.554], [3.071, 0.876, 6.06], [10.462, 2.067, 8.527], [9.282, 0.43, 15.66], [8.216, 10.036, 10.774], [7.54, 6.66, 9.726], [0.048, 1.113, 12.375], [9.826, 5.218, 11.556], [2.796, 6.346, 13.413], [7.565, 9.513, 12.146], [2.702, 0.908, 14.926], [1.106, 8.886, 6.071], [0.369, 6.246, 12.211], [4.436, 5.568, 5.673], [0.708, 10.421, 5.611], [0.365, 2.474, 10.02], [4.964, 9.688, 5.671], [10.241, 6.297, 6.467], [1.336, 2.779, 5.568], [5.337, 9.917, 13.987], [10.039, 2.263, 11.429], [8.609, 9.799, 13.374], [3.687, 3.339, 10.911], [7.926, 0.931, 9.989], [7.858, 1.815, 13.896], [9.694, 5.175, 9.933], [2.011, 4.146, 6.201], [6.639, 10.169, 15.049], [1.316, 8.785, 7.698], [4.153, 4.334, 8.153], [5.554, 2.412, 16.318], [5.995, 3.208, 6.144], [0.04, 7.7, 5.688], [4.352, 5.691, 7.294], [9.989, 3.716, 12.201], [8.269, 5.556, 11.983], [7.597, 3.036, 6.038], [9.241, 5.176, 5.799], [3.59, 9.926, 9.553], [1.129, 6.391, 13.715], [7.126, 6.546, 11.305], [9.753, 3.099, 7.51], [6.099, 10.152, 12.533], [5.626, 4.54, 5.279], [3.855, 8.33, 7.593], [4.02, 8.399, 5.963], [4.667, 7.1, 5.227], [5.421, 1.825, 5.54], [1.115, 1.322, 7.719], [4.119, 0.426, 14.197], [2.792, 3.655, 7.554], [5.012, 0.698, 7.889], [2.661, 8.774, 8.615], [3.067, 4.83, 5.159], [2.344, 3.808, 11.647], [8.626, 5.834, 8.854], [2.996, 1.032, 16.497], [7.057, 5.063, 17.835], [2.291, 1.78, 23.731], [2.081, 9.11, 12.188], [4.153, 9.589, 19.387], [6.744, 8.018, 18.681], [7.541, 8.178, 23.304], [2.29, 5.591, 22.209], [0.541, 8.179, 23.307], [0.541, 2.927, 23.306], [7.541, 6.705, 21.916], [0.805, 5.097, 17.784], [0.54, 9.429, 21.722], [5.791, 7.024, 16.382], [0.542, 1.456, 21.917], [5.792, 7.033, 23.73], [0.541, 4.179, 21.724], [5.523, 6.447, 18.404], [9.289, 9.472, 23.678], [3.892, 7.629, 18.994], [8.224, 2.763, 16.719], [9.255, 5.3, 20.113], [9.29, 1.78, 23.73], [7.569, 0.092, 17.91], [4.042, 8.178, 23.308], [7.54, 1.455, 21.916], [6.694, 4.01, 16.158], [5.79, 5.591, 22.208], [5.862, -0.109, 20.105], [1.776, 2.699, 19.393], [6.33, 2.621, 19.144], [8.81, 8.35, 16.473], [2.29, 7.031, 23.733], [9.345, 0.227, 19.975], [5.79, 0.342, 22.206], [9.291, 7.031, 23.732], [2.146, 5.432, 20.024], [1.064, 8.011, 18.064], [4.039, 4.177, 21.725], [0.332, 9.159, 19.58], [7.54, 9.428, 21.721], [4.333, 6.665, 15.042], [4.039, 9.428, 21.723], [1.485, 10.326, 14.801], [2.288, 9.473, 23.681], [2.29, 0.342, 22.207], [0.541, 6.706, 21.918], [9.291, 0.343, 22.205], [5.79, 1.782, 23.731], [5.79, 4.223, 23.683], [5.878, 5.348, 20.095], [0.435, 2.239, 17.057], [7.54, 2.927, 23.307], [4.041, 1.455, 21.918], [2.808, 6.88, 16.16], [4.04, 6.704, 21.92], [7.538, 4.178, 21.724], [2.288, 4.222, 23.684], [5.735, 1.174, 17.802], [9.291, 5.592, 22.208], [7.731, 9.411, 19.693], [9.227, 8.137, 19.827], [9.27, 2.908, 19.225], [9.229, 1.417, 17.843], [1.898, 1.195, 18.106], [9.29, 4.221, 23.68], [2.204, 10.237, 19.803], [2.285, 6.379, 18.037], [5.791, 9.473, 23.68], [0.43, 4.25, 19.505], [7.636, 4.138, 19.58], [4.041, 2.927, 23.308], [2.265, 2.354, 14.332], [0.264, -0.125, 17.885], [0.098, 8.863, 16.254], [6.273, 0.905, 9.924], [3.023, 4.008, 13.547], [6.831, 3.663, 12.773], [10.075, 3.116, 15.032], [5.058, 9.756, 17.55], [4.012, 3.539, 19.543], [6.929, 8.723, 16.745], [4.894, 4.756, 14.69], [3.6, 7.715, 11.531], [4.048, 5.156, 17.875], [3.957, 1.24, 18.814], [7.874, 4.417, 14.653], [0.54, 7.763, 14.359], [0.618, 9.712, 13.122], [1.005, 4.923, 14.4], [8.39, 2.152, 11.015], [7.375, 7.952, 12.02]]}, "run_times": ["melt and quench of 2 cells with the learned potential PET-MAD, 64 runs (164 atoms): 2,180 to 5,998 s each on 4 vCPUs (AMD EPYC, Intel Xeon).", "r²SCAN relaxation, 128 runs (164 atoms): 141 to 934 s each on 16 vCPUs (AMD EPYC, Intel Xeon).", "HSE06 single point, 4 runs (164 atoms): 595 to 769 s each on 16 vCPUs (AMD EPYC, Intel Xeon)."]}